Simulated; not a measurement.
{"formula": "Hf2AlB6", "space_group": "P6/mmm", "property": "orbital make-up of the electronic states", "method": {"name": "r²SCAN, with Löwdin's projections of the states", "program": "our DFT code", "known_error": "In our tests on 61 crystals, our DFT code and VASP agreed within 0.05 eV on a centre and 1 point on a share nine times in ten, but another choice of orbitals often changes a share by 10 to 60% of itself, and typically moves a centre by 0.1 eV, or by 0.3 for an early metal's d and 0.7 for a metal's p."}, "notes": ["Our DFT code projects the states on free atoms' orbitals, made orthogonal by Löwdin's method, and our own script averages over energy, so counts and shares are approximate.", "A shell's centre is the mean energy of the middle 80% of its filled states, over all its element's atoms, and its marks are the means around their 10% and 90% points. Its count includes its share of the bonds, so a formally empty shell has one too.", "Energies are from the Fermi level, and states are counted down to −17 eV. A shell may have gaps between its marks, so its centre is a mean and needn't be a level. Weight in a distant band can pull a mark far out, and the centre too.", "Densities of states are of both spins, and are converged to about 5%, except beside narrow peaks and in dips. Those at the Fermi level are averaged over about 0.1 eV, so beside a steep edge they take in its tail.", "The rest of the states lies in shells that aren't named, such as most elements' outer s, or in no orbital, as between the atoms. Most metals' empty p shells aren't projected on, so their neighbours' counts and shares take in part of that weight.", "These states are calculated without spin–orbit coupling, which would split Hf 5d."], "structure": {"cell": {"a": 5.353, "c": 3.419}, "sites": [["Hf", "2c", "1/3", "2/3", 0], ["Al", "1a", 0, 0, 0], ["B", "6k", 0.3299, 0, 0.5]], "relaxed_in": "r²SCAN", "starting_structure": "a calculated one from the Alexandria database"}, "values": {"filled_shells": {"Hf 5d": {"electrons_per_atom": 3.1, "centre_eV": -4.23, "lower_mark_eV": -10.1, "upper_mark_eV": -0.8}, "Al 3p": {"electrons_per_atom": 1.4, "centre_eV": -7.62, "lower_mark_eV": -13.1, "upper_mark_eV": -3.5}, "B 2p": {"electrons_per_atom": 2.6, "centre_eV": -5.35, "lower_mark_eV": -10.3, "upper_mark_eV": -2.1}}, "states_at_the_fermi_level_per_eV_per_atom": 0.15, "mean_states_per_eV_per_atom_in_ranges_from_the_fermi_level": {"−1.5 to 0 eV": 0.15, "−0.3 to 0 eV": 0.17, "0 to 0.3 eV": 0.13, "0 to 1.5 eV": 0.13}, "shares_at_the_fermi_level_percent": {"Hf 5d": 53, "B 2p": 38, "Al 3p": 1, "the rest": 8}, "states_at_the_fermi_level_per_eV_per_atom_of_its_element": {"Hf 5d": 0.35, "Al 3p": 0.014, "B 2p": 0.083}}, "ground_state": {"method": "r²SCAN", "program": "our DFT code", "energy_above_hull_meV_per_atom": 75, "magnetic_order": "none"}, "notes_on_the_results": {"notes": ["Within 1.5 eV of the Fermi level the density of states, per eV and atom and averaged over about 0.1 eV, is highest (0.25) at +1.45 eV. Within 1.5 eV of the Fermi level it is lowest (0.077) at +0.70 eV."]}, "run_times": {"this_property": ["Our DFT code, r²SCAN single point with density of states (9 atoms, 640 k-points, 3,724-point k-mesh for the density of states): 57 s on 4 vCPUs (Intel Xeon)."]}}